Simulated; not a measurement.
{"formula": "Sr2SeS", "space_group": "R-3m", "property": "band gap", "method": {"name": "HSE06, without phonons or spin–orbit coupling, but for the values that name the coupling", "program": "dft", "known_error": "In our tests on 150 semiconductors to which it gave 1 to 4 eV, HSE06 missed the measured gap by 0.3 eV on average, and was up to about 1 eV too narrow in ionic ones."}, "notes": ["The change that spin–orbit coupling makes to the gap is from HSE06 made self-consistent with it.", "In our tests on 16 gaps under 4 eV, HSE06 with the coupling was 0.2 eV narrower than measured on average, and it can be 1 eV narrower in an ionic crystal.", "Coordinates of k are in the reciprocal axes of the conventional cell."], "structure": {"cell": {"a": 4.332, "c": 21.243}, "sites": [["Sr", "6c", 0, 0, 0.2473], ["Se", "3a", 0, 0, 0], ["S", "3b", 0, 0, 0.5]], "relaxed_in": "r²SCAN+rVV10", "starting_structure": "a calculated one from the Materials Project"}, "values": {"band_gap_eV": 3.16, "gap_type": "indirect", "valence_top_at": "Γ", "conduction_bottom_at": "zone-boundary point k = (0, 0.5, 1)", "least_direct_gap_eV": 3.74, "least_direct_gap_at": "zone-boundary point k = (0, 0.5, 1)", "band_gap_with_spin_orbit_eV": 3.05, "least_direct_gap_with_spin_orbit_eV": 3.66}, "ground_state": {"method": "r²SCAN+rVV10", "program": "dft", "energy_above_hull_meV_per_atom": 6, "band_gap_eV": 2.64, "magnetic_order": "none"}, "run_times": {"this_property": ["HSE06 single point with band energies (4 atoms, 108 k-points, bands at 1 k-point): 7 s on 16 vCPUs (AMD EPYC).", "r²SCAN+SOC single point with band energies (4 atoms, 64 k-points, with a search for the band edges over many further k-points): 8 s on 16 vCPUs (AMD EPYC).", "HSE06+SOC single point (4 atoms, 108 k-points): 35 s on 16 vCPUs (AMD EPYC).", "r²SCAN single point, 2 runs (4 atoms): 5 s (108 k-points) and 9 s (392 k-points) on 4 vCPUs (AMD EPYC).", "r²SCAN single point with band energies, 2 runs (4 atoms, 108 k-points): 5 s (bands at 8 k-points) and 9 s (bands at 68 k-points) on 4 vCPUs (AMD EPYC).", "Together these used 15 vCPU-minutes."]}}